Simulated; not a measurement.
{"formula": "LaScIr2Ga2", "space_group": "P-3m1", "property": "relaxed structure and formation energy", "method": {"name": "r²SCAN", "program": "dft", "known_error": "On alloys and other crystals with few anions or none in our tests, it missed measured formation enthalpies by 0.05 eV per atom and volumes by 1.5% on average. Its competing phases and elements may have used any of our builds. Put on one zero, their energies agreed within 0.13 meV per atom in nine of ten, but about one magnetic run in fifty ended in another state."}, "notes": ["DFT took every step of the relaxation. No distortion of lower symmetry was looked for, except any that an order of spins or orbitals brings, so the crystal may be unstable against one.", "The values with spin–orbit coupling rest on a further run, with no atom moved. All the others leave it out.", "The hull is built from a list of measured and predicted phases of these elements, in the same method. Most of those were relaxed by a learned potential and then loosely by DFT, which in a few left the potential's cell as it was.", "In our tests the cohesive energies of 22 transition metals missed by 0.4 eV per atom on average, and a compound carries its elements' errors in proportion.", "The states at the Fermi level are averaged over about 0.1 eV.", "The formation energy is relative to double hcp La, hcp Sc (ferromagnetic in r²SCAN, unlike the real metal; the moments lower that metal by about 40 meV per Sc atom), fcc Ir and α-Ga.", "Our list of phases has no other structure of this formula, so none was compared."], "caution": "Some of these results are doubtful; see the notes after them.", "values": {"formation_energy_eV_per_atom": -0.881, "energy_above_hull_meV_per_atom": 48, "cohesive_energy_eV_per_atom": 5.53, "band_gap_eV": 0.0, "states_at_fermi_level_per_eV_per_atom": 0.74, "unenhanced_sommerfeld_coefficient_mJ_per_K2_per_mol_of_atoms": 1.73, "density_g_per_cm3": 10.01, "volume_Å3_per_atom": 19.57, "magnetic_order": "none", "formation_energy_with_spin_orbit_eV_per_atom": -0.873, "band_gap_with_spin_orbit_eV": 0.0, "states_at_fermi_level_with_spin_orbit_per_eV_per_atom": 0.74, "dimensions_of_bonding": 3, "is_polar": false, "nearest_neighbours_Å": {"Ir–Ga": 2.52, "Sc–Ga": 2.87, "La–Ir": 3.3}, "neighbours": {"La": "6 Ir at 3.30 Å, 6 Ga at 3.33 Å and 2 Sc at 3.56 Å", "Sc": "6 Ga at 2.87 Å, 6 Ir at 2.90 Å and 2 La at 3.56 Å", "Ir": "4 Ga (3 at 2.52 and 1 at 2.81 Å), 3 Sc at 2.90 Å and 3 La at 3.30 Å", "Ga": "4 Ir (3 at 2.52 and 1 at 2.81 Å), 3 Sc at 2.87 Å and 3 La at 3.33 Å"}, "shortest_distances_of_other_pairs_Å": {"Ga–Ga": 3.74, "Ir–Ir": 3.81}, "lowest_mixture_of_other_formulas": [{"formula": "La2Ir3Ga5", "space_group": "Ibam", "share_of_atoms": 0.417, "formation_energy_eV_per_atom": -0.831, "structure_is_from": "Alexandria"}, {"formula": "ScIr", "space_group": "Pm-3m", "share_of_atoms": 0.333, "formation_energy_eV_per_atom": -1.122, "structure_is_from": "the Materials Project"}, {"formula": "LaGa2", "space_group": "P6/mmm", "share_of_atoms": 0.125, "formation_energy_eV_per_atom": -0.819, "structure_is_from": "the Materials Project"}, {"formula": "LaIrGa", "space_group": "Pnma", "share_of_atoms": 0.125, "formation_energy_eV_per_atom": -0.853, "structure_is_by_analogy": true}], "energy_above_that_mixture_meV_per_atom": 48, "lower_form_from_a_second_start": {"space_group": "P-3m1", "cell": {"a": 4.402, "c": 7.021}, "sites": [["La", "1a", 0, 0, 0], ["Sc", "1b", 0, 0, 0.5], ["Ir", "2d", "1/3", "2/3", 0.3423], ["Ga", "2d", "1/3", "2/3", 0.7114]]}}, "structure": {"cell": {"a": 4.366, "c": 7.113}, "sites": [["La", "1a", 0, 0, 0], ["Sc", "1b", 0, 0, 0.5], ["Ir", "2d", "1/3", "2/3", 0.2995], ["Ga", "2d", "1/3", "2/3", 0.6942]], "relaxed_in": "r²SCAN", "before_relaxation": {"source": "a calculated one from the Alexandria database", "space_group": "P-3m1", "cell": {"a": 4.416, "c": 7.025}, "sites": [["La", "1a", 0, 0, 0], ["Sc", "1b", 0, 0, 0.5], ["Ir", "2d", "1/3", "2/3", 0.2983], ["Ga", "2d", "1/3", "2/3", 0.6973]]}}, "notes_on_the_results": {"notes": ["Started from a learned potential's guess instead, DFT relaxes the crystal into another form, with space group P-3m1 and 19.64 Å³ per atom, which is 5 meV per atom lower.", "Neighbours in that form: La has 6 Ga at 3.25 Å, 6 Ir at 3.50 Å and 2 Sc at 3.51 Å. Sc has 6 Ir at 2.77 Å, 6 Ga at 2.94 Å and 2 La at 3.51 Å. Ir has 4 Ga (3 at 2.57 and 1 at 2.59 Å), 3 Sc at 2.77 Å, 3 Ir at 3.37 Å and 3 La at 3.50 Å. Ga has 4 Ir (3 at 2.57 and 1 at 2.59 Å), 3 Sc at 2.94 Å and 3 La at 3.25 Å. The shortest Ga–Ga distance is 3.91 Å.", "The other values and the later notes are of the crystal, and not of that form.", "No lower state came from starting with parallel or opposed spins."]}, "run_times": {"relaxation_and_ground_state": ["The learned potential PET-MAD, first guess at the structure, which DFT may not use (6 atoms): 14 s on 4 vCPUs (Intel Xeon).", "r²SCAN single point, 14 runs: from 5 s (6 atoms, 320 k-points, light settings) to 27 s (12 atoms, 192 k-points, spin-polarised, light settings) on 4 vCPUs (AMD EPYC), summing to 2.6 min.", "r²SCAN single point, 2 runs (12 atoms, spin-polarised, light settings): 11 s (160 k-points) and 18 s (256 k-points) on 16 vCPUs (AMD EPYC).", "r²SCAN relaxation, 3 runs (6 atoms): from 9 s (144 k-points, 3 steps) to 18 s (450 k-points, 4 steps) on 4 vCPUs (AMD EPYC), summing to 42 s.", "r²SCAN single point with band energies (6 atoms, 450 k-points, bands at 237 k-points): 20 s on 4 vCPUs (AMD EPYC).", "r²SCAN single point with density of states (6 atoms, 196 k-points, 1,568-point k-mesh for the density of states): 14 s on 4 vCPUs (AMD EPYC).", "r²SCAN+SOC single point with density of states (6 atoms, 196 k-points, 1,568-point k-mesh for the density of states): 14 s on 16 vCPUs (AMD EPYC).", "Together these used 28 vCPU-minutes."]}}